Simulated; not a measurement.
{"title": "Diffusion of Si through ZrN, by Zr vacancies", "series": ["Guests in ZrN, on the Zr site", "Si in conducting nitrides, on a metal's site"], "method": "Plane-wave PAW DFT in our DFT code, in a neutral periodic cell of the ideal crystal, of fixed size, at 0 K, with no zero-point energy or spin–orbit coupling. The learned potentials PET-MAD-S 1.6 and PET-OMat-S 1.0 proposed starting structures, and give none of the values. r²SCAN relaxed them with quicker settings: a 2×2×2 k-mesh, a smearing of 0.2 eV, coarser grids, larger cores for a host's late metals, and plane waves that fade out around 390 eV. r²SCAN's energies are single points at those structures, on a 6×6×6 mesh (interpolated from a coarser one) with that cutoff at 510 eV and a search for lower electronic and magnetic states, and are extrapolated from a smearing of 0.1 eV to none. PBEsol, RPBE and optB86b-vdW gave single points on the coarse mesh, with spin only where r²SCAN has moments and with those structures stretched to each one's own lattice, and take r²SCAN's correction for the mesh. HSE06 did likewise at r²SCAN's lattice, for r²SCAN's lowest form and highest saddle alone, though a hybrid on so coarse a mesh is unreliable in a conductor.", "search": "As the barrier was high, each potential led a search of its own. In the one that is kept, the potential found 3 forms and tried 30 paths between them. Over both, r²SCAN made 10 relaxations, screened the saddles that could matter by single points, and made 6 climbing-image elastic bands, from bent starts. No saddle's vibrations were calculated. The search allows one vacancy, within 5.9 Å of the guest, and at most one host atom on a wrong site, so it leaves out clusters of vacancies. This is diffusion through the perfect lattice, while in a real film grain boundaries are often much faster.", "definitions": "The migration barrier is the highest saddle of the lowest path found on which the guest can travel without end, over the defect's lowest form. The pair has to travel as a whole, so the vacancy must also get round the guest, or leave it and come back. A binding energy is positive where the two attract. The activation energies are the highest saddle over the lone guest on its site, with and without the cost of making the vacancy, and hold at low temperature while few guests are paired. But where a vacancy costs less than the binding energy, most guests on these sites are paired in equilibrium, so the one with equilibrium vacancies counts from the pair, and equals the migration barrier. Clusters aren't allowed for. A guest that prefers another sort of site has to pay that difference too. A removed host atom goes to a reservoir at either of two limits. Each is where the host meets that pure element (hexagonal close-packed Zr; N₂ gas) or, if that comes first, where the other element's vacancies cost nothing. Each method has its own limits, which are named as in r²SCAN. These are outer bounds, which ignore antisites, the host's other compounds and any that the guest would form. A relaxation volume is by how much the defect would swell a free crystal, and directions are on the conventional cell's three axes.", "known_errors": "Against measurements, the main method's activation energies with equilibrium vacancies, taken at a pure element's chemical potential or midway between the two and not at these records' narrower limits, were 51% off on average (2.25 eV, and at worst 101% too high, for Mo in MoSi₂) for 10 cases in TiC, ZrC, NbC, NiAl, MoSi₂, TiSi₂, CoSi₂ and TiN, and 9 were too high. That misses our mark for the values. The other functionals erred alike. The cell's size and the search's limits explain a part. The rest, which wasn't tested, is probably that real samples are off stoichiometry, and diffuse by clusters of defects or along boundaries. So diffusion in a real film may be many decades faster. The barrier wasn't checked apart from the other terms. In tests, a final mesh 1.6 times as dense moved 9 barriers by 0.01 eV on average (0.4% of their size, and 0.03 eV at most), and 21 vacancies' formation energies by 0.03 eV on average (1.4% of their size, and 0.13 eV at most). Cells of twice the size moved 14 barriers by 0.09 eV on average (3.0% of their size, and 0.39 eV at most), and 12 vacancies' formation energies by 0.07 eV on average (2.3% of their size, and 0.29 eV at most). VASP in our DFT code's place moved 7 barriers by 0.01 eV on average (0.3% of their size, and 0.02 eV at most), and 4 vacancies' formation energies by 0.01 eV on average (0.3% of their size, and 0.02 eV at most). The search can miss a lower path or form. Of 53 routes that a test searched again, twice as hard and with other potentials, 4 ended with a saddle or a resting form over 0.1 eV lower, and 2 with one that much higher, by up to 23% of the barrier. Binding energies are less sure in proportion. The denser mesh moved 7 of them by 0.03 eV on average (9% of their size, and 0.06 eV at most), and the larger cells moved 10 by 0.04 eV (10%, and 0.14 eV at most).", "host": {"name": "ZrN", "structure": "rock salt", "space_group": "Fm-3m (225)", "r²SCAN lattice constants, Å": [4.586, 4.586, 4.586], "r²SCAN bulk modulus, GPa": 262, "supercell": "128 sites, at least 12.97 Å from their images", "formation energy, eV per atom": {"r²SCAN": -1.94, "PBEsol": -1.94, "RPBE": -1.54, "optB86b-vdW": -1.95}, "r²SCAN mean Bader charges, e": {"Zr": 1.98, "N": -1.98}, "r²SCAN chemical potentials, in eV from the pure elements'": {"Zr-rich (where N vacancies cost nothing)": {"Zr": -0.4, "N": -3.48}, "N-rich (where Zr vacancies cost nothing)": {"Zr": -2.62, "N": -1.26}}}, "values": {"migration barrier, eV": {"r²SCAN": 2.72, "PBEsol": 3.09, "RPBE": 2.53, "optB86b-vdW": 2.88, "HSE06": 2.75}, "vacancy's formation energy, eV": {"against pure Zr": {"r²SCAN": 2.62, "PBEsol": 3.44, "RPBE": 2.42, "optB86b-vdW": 3.21}, "Zr-rich (where N vacancies cost nothing)": {"r²SCAN": 2.22, "PBEsol": 2.97, "RPBE": 1.97, "optB86b-vdW": 2.82}, "N-rich (where Zr vacancies cost nothing)": {"r²SCAN": 0.0, "PBEsol": 0.0, "RPBE": 0.0, "optB86b-vdW": 0.0}}, "activation energy with equilibrium vacancies, eV": {"Zr-rich (where N vacancies cost nothing)": {"r²SCAN": 4.36, "PBEsol": 5.74, "RPBE": 4.07, "optB86b-vdW": 5.34}, "N-rich (where Zr vacancies cost nothing)": {"r²SCAN": 2.72, "PBEsol": 3.09, "RPBE": 2.53, "optB86b-vdW": 2.88}}, "binding energy of the lowest pair, eV": {"r²SCAN": 0.58, "PBEsol": 0.32, "RPBE": 0.44, "optB86b-vdW": 0.36}, "activation energy at a fixed concentration of vacancies, eV": {"r²SCAN": 2.14, "PBEsol": 2.77, "RPBE": 2.1, "optB86b-vdW": 2.52}, "r²SCAN binding energy of a pair 5.62 Å apart, partly with the quicker settings, eV": -0.07, "directions": "That barrier is for travel in all three dimensions."}, "rates": {"about": "Each is log₁₀ of a rate in s⁻¹, as ν exp(−E/kT) with that functional's energy. ν is 3.7 THz, the frequency in a sine-shaped well of the limiting hop's r²SCAN height, length and mass. That leaves out the entropy and the number of equivalent hops, which can add two or more decades, and an error of 0.1 eV is 0.75 decades at 400 °C.", "one pair's passages over the highest saddle": {"100 °C": {"r²SCAN": -24.2, "PBEsol": -29.1, "RPBE": -21.7, "optB86b-vdW": -26.4}, "400 °C": {"r²SCAN": -7.8, "PBEsol": -10.5, "RPBE": -6.4, "optB86b-vdW": -9.0}, "800 °C": {"r²SCAN": -0.2, "PBEsol": -1.9, "RPBE": 0.7, "optB86b-vdW": -1.0}}}, "the lowest form, in r²SCAN": {"form": "The guest is on a site of Zr, 0.44 Å from its centre. Empty site: Zr (4.6 Å from the guest).", "guest's nearest atoms' distances, Å": {"N": [1.82, 1.83, 1.83, 1.83]}, "guest's Bader charge, e": 2.97, "guest's Bader volume, Å³": 4.1, "guest's moment, μB": 0.0, "relaxation volume, Å³": -6.1, "atoms around the guest (x y z from it, Å)": "N 1.77 0.30 0.30; N -0.02 -1.81 0.27; N -0.02 0.28 -1.81; N -1.78 0.31 0.31; N -0.02 0.31 2.69; N -0.02 2.69 0.31; Zr -0.03 -2.05 -2.05; Zr 2.32 0.31 -1.98; Zr 2.32 -1.98 0.31; Zr -2.33 -1.99 0.31; Zr -2.33 0.31 -1.99; Zr -0.03 -1.96 2.63; Zr -0.03 2.63 -1.96; Zr 2.25 2.58 0.31; Zr 2.25 0.31 2.58; Zr -2.26 0.31 2.59; Zr -2.26 2.59 0.31"}, "the highest saddle, in r²SCAN": {"on a hop in which": "an atom of Zr moves 3.18 Å", "that atom's nearest atoms' distances, Å": {"N": [1.98, 2.15, 2.17, 2.53]}, "guest's nearest atoms' distances, Å": {"N": [1.82, 1.83, 1.88]}, "guest's Bader charge, e": 1.95, "guest's Bader volume, Å³": 7.6, "guest's moment, μB": 0.0, "relaxation volume, Å³": 2.2, "atoms around the guest (x y z from it, Å)": "N 0.26 -1.78 0.30; N 0.25 0.25 -1.80; N -1.85 0.24 0.27; Zr 0.98 1.87 1.53; N 2.61 0.27 0.44; N 0.33 0.21 2.74; N 0.05 2.86 0.09; Zr -2.06 0.30 -2.02; Zr 0.30 -2.06 -2.01; Zr -2.04 -2.05 0.33; Zr 2.59 0.36 -1.85; Zr 2.59 -2.00 0.35; Zr -1.96 0.33 2.62; Zr 0.33 2.62 -1.99; Zr -2.06 2.61 0.33; Zr 0.29 -2.02 2.65; N -2.00 -2.02 -1.97"}, "run_times": ["r²SCAN relaxation of the perfect supercell, in our DFT code (128 atoms): 57 s on 16 vCPUs (AMD EPYC).", "r²SCAN single points at the full cutoff, on the fine mesh with a search for lower electronic states, and on the coarse mesh, in our DFT code, 3 runs (127 to 128 atoms): 792 to 1,172 s each on 16 vCPUs (AMD EPYC, Intel Xeon).", "single points in PBEsol, RPBE, optB86b-vdW, in our DFT code, 3 runs (127 to 128 atoms): 121 to 182 s each on 8 vCPUs (AMD EPYC).", "relaxations of a reference crystal or molecule in each functional, in our DFT code, 8 runs (2 to 8 atoms): 6 to 16 s each on 8 vCPUs (AMD EPYC).", "a search for forms and paths with the learned potential PET-OMat-S 1.0, which only proposes structures (127 atoms): 787 s on 8 vCPUs (AMD EPYC).", "a stretch of the search for the lowest path, which is many r²SCAN relaxations and elastic bands, in our DFT code (127 atoms): 2,639 s on 16 vCPUs (AMD EPYC).", "a search for forms and paths with the learned potential PET-MAD-S 1.6, which only proposes structures (127 atoms): 895 s on 8 vCPUs (AMD EPYC).", "a stretch of the search for the lowest path, which is many r²SCAN relaxations and elastic bands, in our DFT code (127 atoms): 59 s on one H100.", "r²SCAN single points at the full cutoff, on the fine mesh with a search for lower electronic states, and on the coarse mesh, in our DFT code, 3 runs (127 atoms): 37 to 46 s each on one H100.", "single points in PBEsol, RPBE, optB86b-vdW, in our DFT code (127 atoms): 25 s on one H100.", "single points in HSE06, in our DFT code (127 atoms): 59 s on one H100.", "a search for single sites' forms with the learned potential PET-OMat-S 1.0, which only proposes structures, 2 runs (127 to 128 atoms): 75 to 369 s each on 4 vCPUs (AMD EPYC).", "r²SCAN relaxations of one site, in our DFT code, 2 runs (127 to 128 atoms): 60 to 96 s each on 8 vCPUs (AMD EPYC)."]}